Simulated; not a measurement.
{"formula": "Ag2SbSeS2", "space_group": "Cmc2_1", "property": "lattice thermal conductivity", "of": {"temperature_K": 300}, "method": {"name": "harmonic phonons by finite displacements in r²SCAN+rVV10", "program": "Our DFT code for the forces and phonopy 4.13 for the interpolation, with our own scripts for the force constants and sums", "known_error": "In our tests of r²SCAN, 11 of 136 crystals with a measured structure had an imaginary mode, and in 7 crystals whose lowest mode was at 20i to 73i cm⁻¹, VASP's lay within 9 cm⁻¹ of it."}, "notes": ["The electrons are smeared by 0.15 eV, which weakens any anomaly that comes from the Fermi surface.", "In a metal an imaginary mode can depend on the functional: in our test on a compound without moments, one of about 70i cm⁻¹ in r²SCAN was a real 75 in PBEsol.", "The k-points can move a metal's low modes far: in our tests a denser mesh raised one by half in one metal, and made a large imaginary one real in another.", "The values leave out spin–orbit coupling."], "caution": "Some of these results are doubtful; see the notes after them.", "structure": {"cell": {"a": 11.975, "b": 6.86, "c": 7.395}, "sites": [["Ag", "8b", 0.182, 0.2028, 0], ["Sb", "4a", 0, 0.2875, 0.4593], ["Se", "4a", 0, 0.3625, 0.85], ["S", "8b", 0.1624, 0.1339, 0.3295]], "relaxed_in": "r²SCAN+rVV10", "starting_structure": "a calculated one from the Alexandria database"}, "values": {"conductivity_W_per_m_K": null}, "ground_state": {"method": "r²SCAN+rVV10", "program": "our DFT code", "energy_above_hull_meV_per_atom": 119, "magnetic_order": "none"}, "notes_on_the_results": {"notes": ["No conductivity was calculated, since the Boltzmann equation needs every phonon to be real.", "The imaginary modes weren't calculated again with more k-points, although too few can make one where the bands are steep.", "There are imaginary modes at 6 of the 6 wavevectors that were calculated. The lowest calculated mode is 101i cm⁻¹ at Γ. It has 85% of its kinetic energy on Se and 10% on Sb, and moves the atoms mostly along c. Se moves furthest. So the crystal, as calculated, would distort at 0 K, unless zero-point motion prevents it. Heat can make such a structure stable, which harmonic phonons can't show."]}, "run_times": {"this_property": ["Our DFT code, r²SCAN+rVV10 single point, 89 runs: from 23 s (12 atoms, 256 k-points) to 3.1 min (24 atoms, 128 k-points) on 16 vCPUs, summing to 2.2 h.", "phonopy, phonon spectrum and thermal properties from given force constants (12 atoms): 2 s on 4 vCPUs (AMD EPYC).", "phonopy, phonon density of states from given force constants (12 atoms): 2 s on 4 vCPUs (AMD EPYC).", "Together these used 35 vCPU-hours."]}}